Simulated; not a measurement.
{"formula": "NaTl2NpS4", "space_group": "P2/m", "property": "Mössbauer parameters", "of": {"nucleus": "237Np"}, "method": {"name": "r²SCAN+rVV10", "program": "dft", "known_error": "In our tests its isomer shifts missed 6 measured ones by 6 mm/s on average, of a range of 92."}, "notes": ["The parameters are for atoms at rest. They are calculated with harder PAW data than usual. Velocities are for the γ ray of 59.54 keV. The coupling is eQVzz, for the ground level's tabulated quadrupole moment Q of +3886 mb (Stone, IAEA, INDC(NDS)-0833, 2021).", "The isomer shift is against NpAl₂, from the density at the nucleus by a straight line that is fitted to the measured shifts of 6 sites. So few sites, of which only one is in a metal, make the known error itself unsure. The one of Np(VI) was missed by 16 mm/s when it was left out of the fit. We haven't compared this nucleus's calculated couplings with measured ones.", "Spin–orbit coupling is left out, which can move the gradients at and beside Tl and Np. In our tests it moved some heavy elements' by next to nothing, and Bi's in Bi₂Se₃ by over half.", "The gradients are those of the magnetic state, whose order, uneven filling of the orbitals or slight distortion can give a site a gradient or an asymmetry that the structure's symmetry forbids.", "The remaining notes are on the crystal's structure and ground state.", "A partly filled 5f shell has several states in r²SCAN, and a calculation can end in one that is up to 0.1 eV per atom above the lowest, with another gap and another ranking of the magnetic orders.", "The ground state's moments on neptunium are the spins alone, without the orbital moments that spin–orbit coupling brings. The real moments on neptunium, and their order, may be quite different, or they may vanish.", "r²SCAN puts the filled 5f levels of neptunium too high and the empty ones too low, so the real gap may be much wider than r²SCAN's.", "r²SCAN+rVV10 can choose the wrong magnetic order, or give one to a crystal that really has none."], "caution": "The crystal's structure or ground state is in some doubt; see the notes after the results.", "values": {"sites": {"Np": {"isomer_shift_mm_per_s": -17, "quadrupole_coupling_mm_per_s": null}}}, "structure": {"cell": {"a": 6.876, "b": 4.04, "c": 7.627, "beta": 106.96}, "sites": [["Na", "1a", 0, 0, 0], ["Tl", "1f", 0, 0.5, 0.5], ["Tl", "1g", 0.5, 0, 0.5], ["Np", "1e", 0.5, 0.5, 0], ["S", "2m", 0.2827, 0, 0.7993], ["S", "2n", 0.2696, 0.5, 0.2026]], "relaxed_in": "r²SCAN+rVV10", "starting_structure": "a calculated one from the Alexandria database"}, "ground_state": {"method": "r²SCAN+rVV10", "program": "dft", "energy_above_hull_meV_per_atom": 75, "magnetic_order": "ferromagnetic", "kind_of_order_is_decided_in_this_method": false}, "notes_on_the_results": {"notes": ["At Np the calculation gives a quadrupole coupling eQVzz of +30.72 mm/s, from Vzz = +15.7 at 59° to its shortest bond (to S) and η = 0.27, with Vzz in 10²¹ V/m².", "No quadrupole coupling is given as a value, since the f shell may be partly filled, and this calculation can't be relied on for which of its orbitals are filled.", "No hyperfine field is given, since at Np it usually comes mostly from the 5f electrons' orbital moment, which needs spin–orbit coupling.", "The remaining notes are on the crystal's structure and ground state.", "The magnetic order is undecided, since the states that were compared may fill their orbitals differently."]}, "run_times": {"this_property": ["r²SCAN+rVV10 single point with electric field gradients (8 atoms, 200 k-points, spin-polarised, 800 eV cutoff): 1.8 min on 16 vCPUs (Intel Xeon)."]}}